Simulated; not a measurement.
{"formula": "RbCr4O8", "space_group": "I4/m", "property": "band gap", "method": {"name": "HSE06, without phonons or spin–orbit coupling", "program": "dft", "known_error": "In our tests on 44 magnetic insulators of 3d metals, HSE06 missed the measured gap, mostly an edge of absorption, by 0.7 eV on average, and was usually too wide."}, "notes": ["Those differ slightly, which adds to the error of any difference between the runs, and can by itself fail a check.", "The least direct gap is taken within one spin.", "HSE06's band edges were sought on its k-mesh, at points where the ground state's bands lie at or near their edges, and where its own levels pointed to a narrower gap. So a place that symmetry doesn't fix is usually taken from those bands, and is only rough.", "HSE06 can hold up moments and open a false gap in a compound that is really a metal, as many with one d electron or a mixed valence are.", "Coordinates of k are in the reciprocal axes of the conventional cell.", "The remaining notes are on the crystal's structure and ground state.", "r²SCAN+U can choose the wrong magnetic order, or give one to a crystal that really has none."], "caution": "The crystal's structure or ground state is in some doubt; see the notes after the results.", "structure": {"cell": {"a": 9.82, "c": 2.963}, "sites": [["Rb", "2a", 0, 0, 0], ["Cr", "8h", 0.1533, 0.3375, 0], ["O", "8h", 0.0385, 0.663, 0], ["O", "8h", 0.2947, 0.6556, 0]], "relaxed_in": "r²SCAN+U (U = 1 eV on Cr)", "starting_structure": "a measured one from the Crystallography Open Database"}, "values": {"band_gap_eV": 0.1, "gap_type": "indirect, but nearly direct", "valence_top_at": "near k = (0.26, 0.37, 0.49)", "conduction_bottom_at": "near k = (0.5, 0.46, 0.45)", "least_direct_gap_eV": 0.12, "least_direct_gap_at": "near k = (0.45, 0.48, 0.48)", "sizes_of_the_largest_moments_within_atomic_spheres_μB": {"Cr": 2.04, "O": 0.21}}, "ground_state": {"method": "r²SCAN+U", "program": "dft", "energy_above_hull_meV_per_atom": 19, "band_gap_eV": 0.0, "magnetic_order": "ferromagnetic"}, "notes_on_the_results": {"notes": ["At their nearest, the two edges' k-points lie 0.19 Å⁻¹ apart.", "Both edges belong to the majority spin.", "The remaining notes are on the crystal's structure and ground state.", "The crystal's relaxation began in space group C2/m with 13 atoms in the primitive cell, and ended within 0.03 Å of the higher symmetry of space group I4/m.", "The crystal comes out as a metal with its U, which suits insulators: a U favours moments, and an order of charges or orbitals that would open a gap can be missed."]}, "run_times": {"this_property": ["HSE06 single point with band energies, 5 runs (13 atoms, 120 k-points, spin-polarised): from 69 s (bands at 7 k-points) to 1.8 min (bands at 15 k-points) on 16 vCPUs (AMD EPYC), summing to 7.5 min.", "PBEsol+U single point, 6 runs (13 atoms, 24 k-points, spin-polarised): 9 to 14 s each on 4 vCPUs (AMD EPYC), summing to 71 s.", "PBEsol+U search for the lowest filling of the orbitals (13 atoms, 24 k-points, spin-polarised, light settings): 34 s on 4 vCPUs (AMD EPYC).", "HSE06 single point with band energies (13 atoms, 120 k-points, bands at 12 k-points, spin-polarised): 8.2 min on 16 vCPUs (AMD EPYC).", "Together these used 4.3 vCPU-hours."]}}